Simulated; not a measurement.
{"property": "migration barrier of a dopant or an impurity", "host": "CdTe", "host_structure": "zinc-blende", "guest": "K", "defect": "interstitial K", "charge": 1, "unpaired_electrons": 0, "choice_of_charge": "Only this charge was tried. It needn't be the stable one at a given Fermi level.", "definition": "The highest point of the lowest path that was found on which the guest can travel without end in at least one direction, counted from the defect's lowest form (a form is a relaxed local minimum), at a fixed charge and spin. As for diffusion in equilibrium, the path needn't pass through that form, though a guest that starts there has to get out of it first. The guest may take a host atom's site while that atom stays beside it (within 3.3 Å for the lowest form, unless the path has a lower one, and about 4.7 Å on the way, or 0.3 Å more in the larger cell). It leaves out the energy to form the defect, and any trapping at others.", "method": "Plane-wave PAW DFT in our DFT code, on the host's r²SCAN lattice, with the supercell fixed and all atoms free. Forms were relaxed from many starts and joined by climbing-image elastic bands, in r²SCAN at 420 eV, in 64 sites with 2×2×2 k-points. The search then went on from its low forms and hops in 128 sites with one mean-value k-point. In all it took 42 relaxations and 12 bands in r²SCAN. r²SCAN's barrier is from single points on the deciding structures, at 520 eV with 2×2×2 k-points. HSE06's adds to each of those the change from r²SCAN to HSE06 in the 64-site cell, where both relaxed the forms and the bands. HSE06 had no search of its own. The barrier has no spin polarisation. Single points at 420 eV, with the searches' k-points, then tested the lowest form and the highest saddle against r²SCAN's triplet and, if that lay under 2.5 eV above, against a start with opposite spins. Warnings about magnetism can come from those. A charged cell has a uniform background, and no correction, which would nearly cancel in a barrier. There is no zero-point, thermal, spin–orbit or added dispersion term.", "known_errors": "Against measured barriers of interstitials, r²SCAN missed 13 in covalent semiconductors, mostly silicon, by 0.11 eV on average (at worst 0.75 too low); 5 of H, Li and He in TiO₂, SnO₂ and In₂O₃ by 0.42 eV on average (at worst 1.15 too low); and 10 loosely measured ones, most in nitrides, by 0.43 eV on average (at worst 1.15 too low). HSE06 did about as well. None was of a halogen or in HfO₂, ZrO₂ or Al₂O₃, and a measured barrier can include trapping or be along a harder direction. The search can miss a lower form or path. A second one, with other random starts and twice the effort, moved 3 of 97 barriers by over 0.1 eV. VASP, on the same structures, came within 0.02 eV of 18 r²SCAN barriers of closed-shell defects in hosts with a gap, on average, and 0.11 at worst.", "migration_barrier_eV": {"r2SCAN": 0.97, "HSE06": 0.95}, "r2SCAN_barrier_is_for_travel": "in all three dimensions", "directions": {"about": "These are r²SCAN's as relaxed, and those by extent count from form A. Directions and planes are in the conventional cell, and stand for their equivalents, which together may span more dimensions than one path does. All but the lowest had a lighter search, and so are upper bounds.", "r2SCAN_barriers_by_extent_of_travel_eV": {"in all three dimensions": 0.99}}, "path": {"about": "Structures and energies here are r²SCAN's as relaxed, before the final single points, and energies count from form A. A letter stands for all of a form's copies by symmetry, and a hop may be taken either way. Up to five of the lowest forms are listed, with those on the path. Other atoms than those named may lie well off their sites.", "forms": {"A": {"r2SCAN_energy_eV": 0.0, "is": "K between the sites. Nearest to the guest are 4 Cd at 3.13 Å and 6 Te at 3.30 Å."}, "B": {"r2SCAN_energy_eV": 0.49, "is": "K between the sites. Nearest to the guest are 4 Te at 3.04 Å and 6 Cd at 3.40 Å."}}, "hops": [{"hop": 1, "between": ["A", "B"], "largest_moves": "K by 2.8 Å", "r2SCAN_energies_along_it_eV": [0.0, 0.2, 0.63, 0.99, 0.8, 0.63, 0.5], "is_the_highest": true}], "a_sequence_of_hops_that_repeats": [1, 1], "at_the_highest_saddle": "Nearest to the guest are 3 Te at 3.01 to 3.20 Å and 3 Cd at 3.21 to 3.34 Å."}, "r2SCAN_as_relaxed_by_sites_in_the_supercell_eV": {"64": 0.98, "128": 0.99, "64, for the larger cell's form and saddle": 0.98}, "structures": {"about": "The cells are the host's r²SCAN ones. The atoms are those within 4.5 Å of the guest, in Å from it, as r²SCAN relaxed them. The saddle needn't lie beside the lowest form.", "space_group": "F-43m (216)", "conventional_cell_ang": [[6.557, 0.0, 0.0], [0.0, 6.557, 0.0], [0.0, 0.0, 6.557]], "supercell_ang": [[0.0, 13.115, 13.115], [13.115, 0.0, 13.115], [13.115, 13.115, 0.0]], "lowest_form": ["K 0.00 0.00 0.00", "Cd -1.80 1.81 1.81", "Cd 1.81 1.80 -1.81", "Cd -1.80 -1.82 -1.80", "Cd 1.81 -1.81 1.80", "Te 3.30 0.00 0.00", "Te 0.00 3.30 0.00", "Te 0.00 -3.30 0.01", "Te 0.00 0.00 3.30", "Te 0.00 -0.01 -3.30", "Te -3.30 0.00 0.00"], "highest_saddle": ["K 0.00 0.00 0.00", "Te 2.55 -1.52 -0.51", "Te -1.60 2.59 -0.58", "Te -1.21 -1.21 2.70", "Cd -0.27 1.49 -2.83", "Cd 0.76 -3.00 1.14", "Cd -3.04 0.56 1.26", "Te 2.01 2.08 2.53", "Cd 3.85 0.40 1.05", "Te -1.17 -1.01 -3.76", "Cd 0.40 3.91 1.04", "Cd 0.42 0.51 4.31", "Cd -2.81 -2.70 -2.12"]}, "warnings_in_any_run_including_those_set_aside": {"cutoff_below_recommended": "The cutoff of 420 eV is below the recommended 500 eV.", "neb_end_point": "The first end point is at least 0.498 eV higher than another geometry on the same side of the energy maximum, so the barrier from this end point is underestimated.", "lost_moment": "An atom or the cell lost its initial magnetic moment."}, "run_times": ["a first look at one charge, with several r²SCAN relaxations side by side, in our DFT code (65 atoms): 1,314 s on 16 vCPUs (AMD EPYC).", "a stretch of the search, which is many r²SCAN relaxations and elastic bands, in our DFT code, 3 runs (65 to 129 atoms): 2,108 to 6,527 s each on 16 vCPUs (AMD EPYC).", "r²SCAN single point, in our DFT code, 2 runs (65 atoms): 125 to 128 s each on 16 vCPUs (AMD EPYC).", "r²SCAN single point, at the higher cutoff and on the finer mesh, in our DFT code, 2 runs (129 atoms): 304 to 352 s each on 16 vCPUs (AMD EPYC).", "relaxations in r²SCAN and then in HSE06, in our DFT code (65 atoms): 693 s on 16 vCPUs (AMD EPYC).", "elastic bands in r²SCAN and then in HSE06, with their ends' relaxations, in our DFT code (65 atoms): 1,472 s on 32 vCPUs (AMD EPYC).", "HSE06 single point, in our DFT code (65 atoms): 554 s on 16 vCPUs (AMD EPYC).", "r²SCAN single points that test a closed shell against spin-polarised states, in our DFT code (129 atoms): 751 s on 16 vCPUs (AMD EPYC).", "r²SCAN and HSE06 single points that test a closed shell against spin-polarised states, in our DFT code, 2 runs (65 atoms): 3,654 to 3,976 s each on 16 vCPUs (AMD EPYC)."]}